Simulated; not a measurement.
{"formula": "AgBi4F13", "space_group": "I-4", "property": "point defect", "of": {"defect": "interstitial Ag"}, "method": {"name": "r²SCAN supercell at one k-point, searched from several starting structures in PBEsol, corrected for its size, and set against HSE06's band edges", "program": "VASP 6.6.1, with our DFT code for the band edges and the permittivity, and pydefect 0.10.1 for the correction"}, "notes": ["Charges from +3 to −3 were calculated, in a supercell of 72 atoms whose images lie 10.9 Å apart. There, at one mean-value k-point, away from Γ, VASP relaxed 15 defect structures with PBEsol, and then, with r²SCAN, the best at each charge that the defect held. A relaxation stops, often at its first step in the second functional, once it is predicted to gain under 4 meV more in the first or 8 meV in the second, and that gain is counted. One that runs out of steps may have up to 50 meV left. The size correction (after Kumagai and Oba) uses a static permittivity of 20 to 36 by axis.", "The band edges are HSE06's, by our DFT code, 5.7 eV apart. Aligned by the mean electrostatic potential, HSE06's valence-band top lies 1.07 eV below r²SCAN's, and its conduction-band bottom 0.41 eV above r²SCAN's, whose gap is 4.19 eV with the supercell's settings. These values leave out spin–orbit coupling, which narrows the ground state's gap by 0.84 eV. Unless it is said below, a deep level stays put while those edges move, so its depth changes by that edge's shift.", "The remaining notes are on the crystal's structure and ground state.", "r²SCAN puts Cu's and Ag's filled d levels too high, so such a compound's gap is typically 1 to 2 eV too narrow, and can close.", "With spin–orbit coupling a gap in r²SCAN is usually too narrow, so it needn't be nearer the real one than the gap without."], "caution": "Some of these results are doubtful; see the notes after them.", "structure": {"cell": {"a": 9.093, "c": 6.043}, "sites": [["Ag", "2a", 0, 0, 0], ["Bi", "8g", 0.0618, 0.2976, 0.5095], ["F", "2c", 0, 0.5, 0.25], ["F", "8g", 0.0665, 0.3588, 0.8935], ["F", "8g", 0.0834, 0.8588, 0.6871], ["F", "8g", 0.1204, 0.7704, 0.2765]], "relaxed_in": "r²SCAN", "starting_structure": "a guess, made by putting other elements into another crystal's structure, and relaxing or resizing it with learned potentials"}, "values": {"stable_charges": null, "transition_levels": null, "formation_energy_with_fermi_level_at_valence_band_top_eV": null, "formation_energy_with_fermi_level_in_mid_gap_eV": null}, "ground_state": {"method": "r²SCAN", "program": "our DFT code", "energy_above_hull_meV_per_atom": 0, "magnetic_order": "none"}, "notes_on_the_results": {"notes": ["The defect's levels aren't settled, since at a charge of +3 a run didn't finish or didn't settle, and at a charge of −3 the whole cell rearranged. Started from the same rearrangement, the perfect supercell gains nothing that matters in PBEsol, so the rearrangement is the defect's own, and reaches too far for this cell.", "The study goes on without counting those runs of the defect, so none of the numbers below is settled. That leaves no calculated state at a charge of −3, though one there may be stable. It may lie far lower, so any formation energy below may be far too high, and any charge beyond those that were calculated is a guess. As the Fermi level rises through the gap, the defect's charge goes from +1 to −1, then −2. (+1/−1) lies 3.78 eV above the valence-band top and 1.88 eV below the conduction-band bottom. It takes more than one electron at once (negative U), and there the charge 0 lies 0.70 eV higher. (−1/−2) lies 4.64 eV above the valence-band top and 1.03 eV below the conduction-band bottom.", "At a charge of +1, it has 5 F at 2.20 to 2.61 Å and 1 Ag at 2.63 Å, and one Ag atom has moved 1.2 Å away from it. At a charge of −1, it has 3 F at 2.27 to 2.66 Å and 1 Ag at 2.67 Å, and one F atom has moved 1.9 Å away from it. At a charge of −2, with one unpaired electron and 59% of the atoms' spin on two Bi and one Ag, it has 3 F at 2.26 to 2.70 Å, 1 Ag at 2.61 Å and 1 Bi at 2.74 Å, and one F atom has moved 2.0 Å away from it.", "Formation energy, not settled: 1.58 eV with the Fermi level in mid-gap (−1.25 eV at the valence-band top and −0.38 eV at the conduction-band bottom), under the conditions of growth that favour the defect most, with a chemical potential, counted from the element at 0 K, of −0.02 eV for Ag, in equilibrium with solid BiF₃ from the Materials Project and solid Ag₂F from the Materials Project. Under the conditions that favour it least, it costs 1.03 eV more. Where the energy is below zero, the defect would form until it had moved the Fermi level.", "At a charge of −2 the defect can capture a hole from the valence-band top, which frees 4.64 eV. Its luminescence isn't settled, since its levels aren't, so these numbers are only for information. The atoms then move, by 4.2 amu^½ Å in mass-weighted distance, and give 1.04 eV to phonons, so the emission peaks at 3.60 eV. Of that relaxation, 0.45 eV is the correction for the cell's size, mostly for the ions' polarisation beyond it. The motion and its forces are only those within the cell. By the forces that set off that motion, the phonons' mean energy is 35 meV, and so the Huang–Rhys factor is 29. That makes the band 0.45 eV wide at half its height in the cold, and 0.59 eV at 300 K. The two states' parabolas cross 3.1 eV up, which is the classical barrier to capture without light. Any error in HSE06's gap passes into these energies.", "At a charge of +3 and −3 at least one starting structure didn't settle, or rearranged the whole cell, and is left out. Where Ag has a partly filled d or f shell, its levels are less sure, since r²SCAN misplaces such a shell.", "These further numbers aren't settled. A state at a charge of −3 isn't counted, since the whole cell rearranged. If it is counted, then by r²SCAN's own states, at +3, +2, +1, 0, −1, −2 and −3, (−1/−3) lies 1.45 eV below the conduction-band bottom.", "Each charge's spin was chosen at a k-point that splits degenerate levels, and in PBEsol unless another came close there, so a higher one may be the true one. Only its likeliest places were calculated, so a lower one may have been missed. At a charge of −2 it has pushed one F so far that it may have taken that atom's site, and left that atom as the interstitial. The two may then cost less apart. Only the nearest neighbours are listed, so longer bonds may be left out."], "on_the_method": {"known_error": "This sort of defect wasn't checked systematically, but donors' levels deeper than 0.1 eV were 0.4 eV from measured ones on average, and anion vacancies' 0.6 eV; formation energies were 0.5 eV off for Schottky and Frenkel pairs, nearly all in halides, and a like calculation of neutral oxygen vacancies was 0.8 eV off."}}, "run_times": {"this_property": ["Our DFT code, r²SCAN single point (18 atoms, 45 k-points): 11 s on 4 vCPUs (AMD EPYC).", "Our DFT code, HSE06 single point with band energies (18 atoms, 3×3×3 k-mesh, bands at 3 k-points): 54 s on 16 vCPUs (AMD EPYC).", "Our DFT code, r²SCAN single point with band energies (18 atoms, 5×5×5 k-mesh, bands at 4 k-points): 29 s on 4 vCPUs (Intel Xeon).", "Our DFT code, r²SCAN DFPT Γ-point phonons, permittivity and Born charges with their ground state (18 atoms, 45 k-points, further k-points of its own for the field's response): 49 s on 16 vCPUs (AMD EPYC).", "pydefect, finite-size charge corrections, 19 runs: 1 to 3 s each on 4 vCPUs, summing to 42 s.", "Its runs, timed or not, include those on the perfect crystal, and any on an element, but not those behind its hull of competing phases."]}}